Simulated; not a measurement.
{"formula": "AlN", "space_group": "P6_3mc", "property": "the optical frequencies, with the atoms that move in each", "method": {"name": "lattice dynamics at Γ, starting from the crystal as relaxed in rVV10", "program": "VASP 6.6.1", "run_in": "rVV10", "as_run": ["VASP calculated the vibrations at Γ from displacements in rVV10, for the relaxed crystal."], "in_general": "The harmonic frequencies at the zone centre of the primitive cell are calculated in the ground state's own method and magnetic order, for a metal or an insulator. They leave out the longitudinal shift, anharmonicity and the rest of the zone, so they can't show that a crystal is stable. Against 15 or more crystals' measurements, r²SCAN's and HSE06's highest frequency was typically 2 or 3% off, more if soft. Our DFT code gives the force constants, or VASP the forces on displaced atoms, from which our own scripts take them. The scripts impose the crystal's symmetry and the acoustic sum rule, and find the modes."}, "notes": ["VASP calculated the vibrations at Γ from displacements in rVV10, for the relaxed crystal."], "values": {"lowest_optical_vibration_at_Γ_in_cm⁻¹": 239, "highest_vibration_at_Γ_without_the_longitudinal_shift_in_cm⁻¹": 707}, "structure": {"cell": {"a": 3.137, "c": 5.041}, "sites": [["Al", "2b", "1/3", "2/3", 0], ["N", "2b", "1/3", "2/3", 0.3809]], "relaxed_in": "rVV10", "starting_structure": "a measured one from the Crystallography Open Database"}, "notes_on_the_results": {"notes": ["Optical vibrations at Γ in cm⁻¹, each with the element that has the largest share of its kinetic energy: 239 (×2, 71% Al), 539 (100% Al), 592 (66% N), 630 (×2, 71% N), 644 (×2, 66% N), 707 (100% N). In a polar crystal these are the transverse frequencies.", "Each element's frequency in cm⁻¹, if one of its atoms moved in every primitive cell, all in step, with the other atoms held, as a root mean square over sites and directions: Al 409 and N 559. That leaves out the forces between an atom and its own copies, the nearest 3.1 Å away, so an atom that moved alone could be far faster. The root mean square of all the frequencies at Γ, with the three acoustic ones as zero, is 490 cm⁻¹."]}, "run_times": {"this_calculation": ["VASP, rVV10 forces in one displaced cell for Γ phonons, 4 runs (4 atoms, 320 k-points): 20 to 28 s each on 16 vCPUs, summing to 94 s."]}}